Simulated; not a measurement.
{"formula": "FePtGaO6", "space_group": "P-31c", "property": "Bader charges", "method": {"name": "r²SCAN+U (U = 2.5 eV on Fe), with Bader's analysis of the density", "program": "our DFT code", "known_error": "In our tests on over 100 crystals, our DFT code's and VASP's mean charges of an element differed by 0.01 e in the median, and by about 0.3 e at most, in perchlorates, where our DFT code's match a calculation with all the electrons."}, "notes": ["A Bader charge is not an oxidation state: in a salt it's usually smaller, and in an alloy it also counts how the atoms share the space.", "Our own script averages the atoms' charges, and gives any maximum of the density on a bond between two like atoms of a non-metal or metalloid to those atoms.", "The values leave out spin–orbit coupling.", "The remaining notes are on the crystal's structure and ground state.", "With spin–orbit coupling a gap in r²SCAN+U is usually too narrow, so it needn't be nearer the real one than the gap without.", "The magnetic orders were compared without spin–orbit coupling, which is strong on Pt, and can change which is lowest.", "r²SCAN+U can choose the wrong magnetic order, or give one to a crystal that really has none."], "caution": "The crystal's structure or ground state is in some doubt; see the notes after the results.", "structure": {"cell": {"a": 5.024, "c": 8.572}, "sites": [["Fe", "2b", 0, 0, 0], ["Pt", "2c", "1/3", "2/3", 0.25], ["Ga", "2d", "2/3", "1/3", 0.25], ["O", "12i", 0.0009, 0.3424, 0.1281]], "relaxed_in": "r²SCAN+U (U = 2.5 eV on Fe)", "starting_structure": "a calculated one from the Alexandria database"}, "values": {"mean_charges_e": {"Fe": 1.98, "Pt": 1.92, "Ga": 2.02, "O": -0.99}, "mean_basin_volumes_Å3": {"Fe": 7.9, "Pt": 11.3, "Ga": 6.7, "O": 11.3}}, "ground_state": {"method": "r²SCAN+U", "program": "our DFT code", "energy_above_hull_meV_per_atom": 143, "magnetic_order": "antiferromagnetic", "kind_of_order_is_decided_in_this_method": false}, "notes_on_the_results": {"notes": ["The remaining notes are on the crystal's structure and ground state.", "In its magnetic order, a distortion shifts atoms by up to 0.06 Å, which is averaged out in the structure that is given.", "The crystal has moments on Pt, which has no U, and in our tests on such compounds so narrow a gap in r²SCAN+U was typically a seventh of HSE06's."]}, "run_times": {"this_property": ["Our DFT code, r²SCAN+U single point with Bader charges (18 atoms, 320 k-points, spin-polarised): 52 s on 16 vCPUs (AMD EPYC)."]}}